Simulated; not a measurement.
{"formula": "HoNiAl2", "space_group": "Cmcm", "property": "electric field gradients and quadrupole couplings", "method": {"name": "r²SCAN", "program": "our DFT code", "known_error": "In our tests on 74 crystals, 83 quadrupole couplings of various elements lay typically 10% from the measured ones, and within 25% four times in five, though small ones can be far off."}, "notes": ["The gradients are for atoms at rest. Vzz is the tensor's principal value of largest size. A coupling is the size of eQVzz/h, for the isotope's tabulated quadrupole moment Q (Stone, IAEA, INDC(NDS)-0833, 2021).", "The gradient at Ni is less sure than the known error says. In our repeats of gradients over 0.3 × 10²¹ V/m² that passed our other checks, our DFT code's and VASP's sizes differed by over a quarter at 17 of 48 sites of Ni and 12 of 44 of Ir, against 4% of all others.", "In our tests on five metals of lanthanides with 4f in the core, each relaxed in both codes, our DFT code's and VASP's gradients at atoms other than the lanthanide and Pt differed by up to a quarter, and small ones and their asymmetries by more.", "Any hyperfine field from the 4f moments of Ho is left out.", "The remaining notes are on the crystal's structure and ground state.", "Ho is calculated as trivalent, with its 4f electrons held in the core, so their moment and levels are left out. Its PAW file is pslibrary's, regenerated with an added f projector that was set by agreement with VASP."], "caution": "Some of these results are doubtful; see the notes after them.", "structure": {"cell": {"a": 4.022, "b": 10.138, "c": 6.823}, "sites": [["Ho", "4c", 0, 0.0605, 0.25], ["Ni", "4c", 0, 0.7844, 0.25], ["Al", "8f", 0, 0.3413, 0.0549]], "relaxed_in": "r²SCAN", "starting_structure": "a calculated one from the Materials Project"}, "values": {"sites": {"Ho": {"Vzz_1e21_V_per_m2": null}, "Ni": {"Vzz_1e21_V_per_m2": 2.96, "asymmetry": 0.16, "isotope": "61Ni", "quadrupole_coupling_size_MHz": 11.6, "highest_NQR_line_MHz": 5.82}, "Al": {"Vzz_1e21_V_per_m2": 2.16, "asymmetry": 0.17, "Vzz_axis": "along b", "isotope": "27Al", "quadrupole_coupling_size_MHz": 7.66, "highest_NQR_line_MHz": 2.29}}}, "ground_state": {"method": "r²SCAN", "program": "our DFT code", "energy_above_hull_meV_per_atom": 0, "magnetic_order_without_4f_moments": "none"}, "notes_on_the_results": {"notes": ["In 10²¹ V/m², Vzz comes out as −16.3 (asymmetry 0.79) at Ho. That isn't given as a value, since the 4f electrons are frozen as a round shell, which leaves out their own gradient.", "By Löwdin's projections, Al's p orbital along the axis of Vzz holds 0.75 electrons, and the two across it 0.84 each on average. These counts move charge from anions to cations, so they compare only between sites with like neighbours, and to about 0.03 electron. In our tests an imbalance of under 0.2 electron followed the gradient poorly.", "At Ni, a coarser mesh of k-points may change the gradient by up to a quarter, or by 0.04 × 10²¹ V/m² where it is small."]}, "run_times": {"this_property": ["Our DFT code, r²SCAN single point with electric field gradients, 2 runs (8 atoms): 10 s (1,344 k-points) and 17 s (2,880 k-points) on 16 vCPUs.", "Our DFT code, r²SCAN single point (8 atoms, 640 k-points): 19 s on 4 vCPUs (AMD EPYC).", "Together these used 8.5 vCPU-minutes."]}}